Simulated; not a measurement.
{"title": "A matched pair for the selective deposition of Ru: RuO₄, with PhNMe₂ as the inhibitor, on TiN(100) and on Si₃N₄", "precursor": "RuO₄ [ruthenium tetroxide]", "inhibitor": "PhNMe₂ [N,N-dimethylaniline]", "co-reactant": "H₂ [hydrogen]", "series": ["Selective deposition: RuO₄ [ruthenium tetroxide], after each inhibitor, on two surfaces. The first is bare TiN(100), and the second is amorphous Si₃N₄ with 4.3 NH₂ and 4.3 NH per nm²"], "method": "Plane-wave PAW DFT, on periodic slabs. Learned potentials quenched any glass and proposed the poses and paths, and r²SCAN+rVV10 refined the lowest, so it gives the structures, bond lengths and charges. The other functionals' energies are single points on those structures, with hybrids only where the slab has a gap. A lower pose or path may exist, and only a few sorts of first reaction were searched. On a layer those were up to three sorts at what is left of the surface, and one attack on the inhibitor.", "known_errors": "Such calculations failed our test of whether they predict a measured selectivity. A kinetic rule, which we fixed beforehand, turned their energies into a call of growth on one surface, on the other, or with no selectivity. It was right for 22 of 50 published cases (44%), where always saying “no selectivity” is right for 25. Of the 25 selective cases it got 6 and had 3 backwards, and it called 9 of the other 25 selective. Where all the functionals agreed it was right for 19 of 38. On 24 further cases it got 11, as does that same guess. This tests the slabs, the energies and that rule together, and says nothing of any one energy's accuracy. The simpler comparisons of rates that are given here weren't tested themselves, and neither they nor the methods' agreement should be read as a forecast of whether or where a film grows. Each surface is one small, ideal patch, which is taken to stay as it is. A rate is that of the most reactive site that was found, however scarce, so a face with few such sites can seem as reactive as one with many. Steps, grain boundaries, dirt, later reactions, the precursor's decomposition in the gas and the growth of nuclei are left out, so a ratio of first steps' rates isn't a film's selectivity. This method's transition states missed our check against measurements: r²SCAN+rVV10 put 18 of 19, mostly of small molecules on silicon and metals, lower against the gas than experiments do, and was off by 0.38 eV on average (76% of their mean size, or 3.7 decades in a rate at 250 °C), and rev-vdW-DF2 by 0.30 eV (59%). A second check judged r²SCAN+rVV10's mean errors by pass marks that we fixed beforehand. Its measurements are mostly of small molecules, and its desorptions mostly of weakly bound ones, near 200 K. The 55 free-energy barriers to desorption from metals were 22% off, mostly too high, which passes, but is no better than guessing one value for all (rev-vdW-DF2 was 30% off, mostly too low, and misses). Without Au and Ag r²SCAN+rVV10's error is 32%, which would miss. The 31 on bare oxides and graphite were 18% off, which passes (rev-vdW-DF2 was 29% off, and misses). The 20 prefactors of desorption were 1.5 decades off, mostly too high, which only just passes, but is no better than guessing one value for all. The 16 free-energy barriers to a first reaction on metals were 26% off, mostly too low, which misses (rev-vdW-DF2 was 26% off, mostly too low, and misses). The 14 free-energy barriers to a layer's decomposition on metals were 51% off, mostly too high, which misses, and is no better than guessing one value for all (rev-vdW-DF2 was 50% off, and misses). The worst was four times too high, in a perfect layer that left its fragments no free site, and 3 more layers gave no value. The 10 chances that a precursor reacts at a collision were 4.2 decades off, too high in 8, which misses, and is no better than guessing one value for all (rev-vdW-DF2 was 4.0 decades off, too high in 8, and misses). About half of those references are our estimates from the dose that saturates a face, whereas the calculation is for its best site. The 12 chances that H₂ or CH₄ reacts at a collision with a metal were 1.6 decades off, too high in 12, which passes (rev-vdW-DF2 was 1.0 decades off, too high in 10, and passes). The 43 full layers' densities were 27% off, which misses. On metals the outcome was right for 42 of 43 molecules that react on heating, and 18 of 27 that leave whole, which misses. Another 5 of its slowest cases hadn't ended. No rate was checked for a precursor of Mo, Ru or Hf, on a native oxide, or for any precursor on a layer. The Si₃N₄ slab isn't in its lowest form. The values here count from the slab as it was prepared, unless they say otherwise.", "definitions": "Energies are electronic ones, in eV, with no zero-point term. A binding energy, a top and a reaction energy count from the surface and the molecule apart, and are negative where they lie lower. A reaction's top is its highest saddle, or what stands in for one, and its products may lie higher still. Its barrier is that top above the whole molecule's bound state, as it's given. No barrier was searched between that state and the gas or a path's start, so the desorption barrier is taken as the binding's size. A reaction's values are those of the site where its path was followed, and its product may lie lower at another. A table of the fastest reaction's rates takes each method's own fastest at each temperature. But on a layer each reaction's way in from the gas was followed too, and gives the top where it's the harder step. A layer's loss counts from the intact layer, with any co-reactant apart. It's that of one of the better-held molecules, so a weaker one may go sooner, and the last ones later. A method that has no value for it is given r²SCAN+rVV10's in the fates. Those and the uptakes are a freshly dosed layer's, before any co-reactant. A star marks what is bound to the surface, and ·H a molecule or ligand that has taken up a hydrogen.", "rates": {"about": "Rates are by transition-state theory, from each named method's energies on r²SCAN+rVV10's structures, with a value for each temperature. The spread is the range of the methods' logarithms. rev-vdW-DF2 and optB88-vdW are close kin, so their agreement shows little. Gases are ideal, with their translation, rigid rotation, symmetry number and spin. Calculated vibrations are r²SCAN+rVV10's harmonic ones, of the whole molecule and of the surface's light atoms that it engages. A small imaginary one counts as real, and any under 50 cm⁻¹ is raised to that. Vibrations from the clean face are r²SCAN+rVV10's harmonic ones for the same sort of state without the inhibitor, so they leave out any entropy that crowding takes. Estimated vibrations come from a rule of ours, which turns a gas's rigid motions into soft vibrations and is fitted to calculated ones, so their prefactors are only typical ones. On 919 calculated states, most of them outside that fit, it misses the free energy's thermal part by 12% on average (about 13-fold in a rate at 280 °C), and by far more with bulky ligands, so it's shifted to match a like calculated state where there is one. Every site is taken to cover 0.2 nm², to match the calculated one, to ignore its neighbours and to trap each molecule that strikes it while it's empty. Desorption follows from that by detailed balance. “At once” marks a constant over kT/h, about 10¹³ s⁻¹, where this theory fails and no spread is given. A reaction's rate is how fast an unreacted site is converted for good, if that were its only reaction. A product can fall back until its by-product leaves, or until a further step uses it up, which is assumed to take a second. Only the time that a site spends unreacted is counted, so a rate can exceed that step's. A layer's group that leaves as a molecule counts as lost only once it's in the gas. An H atom that splits off an arriving molecule on a metal is assumed not to return. The rate includes the wait for a molecule, so it can't exceed the collisions, and methods that all reach that limit may still differ on the barrier. Tunnelling, other conformers and a weakly bound molecule's free gliding are left out, so the spread isn't the whole error. These are single steps on an ideal face, and not rates of growth.", "celsius": [150, 250, 350], "pressures_Pa": {"precursor": 10, "inhibitor": 100, "co-reactant": 100}}, "surfaces": {"TiN(100)": {"is": "bare TiN(100)", "work_function_eV": {"r²SCAN+rVV10": 2.79}}, "Si₃N₄": {"is": "amorphous Si₃N₄ with 4.3 NH₂ and 4.3 NH per nm²", "note": "This is one patch of 1.2 nm² of one glass, whose sites differ from each other and from other patches'. Its top has tetrahedra that share an edge, which may be unusually reactive.", "slab's_band_edges_from_the_vacuum_eV": {"r²SCAN+rVV10": {"highest_filled": -4.53, "lowest_empty": -0.76}, "HSE06-D3(BJ)": {"highest_filled": -5.15, "lowest_empty": -0.75}}}}, "precursor_on_the_clean_surfaces": {"TiN(100)": {"cell": "1.16 nm², 104 atoms before the gas, 3×3 k-points and 540 eV", "doubts": ["Some of these results are doubtful; see the notes after them."], "whole_molecule": {"held_by": "4 bonds between its O and the face's Ti and 1 bond between its Ru and the face's N", "shortest_distances_Å": {"its O to the face's Ti": 1.73, "its Ru to the face's N": 1.98}, "its_most_stretched_bond": "Ru–O, by 22%", "bader_charge_of_the_bound_molecule_e": -2.63, "binding_energy_eV": {"r²SCAN+rVV10": -8.75, "rev-vdW-DF2": -7.29, "optB88-vdW": -7.72, "spread": "1.46 eV (17%)"}, "vibrations": "calculated", "desorption": {"log10_rate_constant_per_second": {"r²SCAN+rVV10": [-85.8, -66.1, -52.7], "rev-vdW-DF2": [-68.4, -51.9, -40.8], "optB88-vdW": [-73.5, -56.1, -44.3], "spread": [17.4, 14.2, 11.9]}}}, "fastest_reaction_by_r²SCAN+rVV10_at_250_C": {"equation": "RuO₄ → RuO₂* + O* + O*, in which further bonds part too", "doubts": ["Some of these results are doubtful; see the notes after them."], "sort": "scission of its Ru–O bond", "lengths_at_its_top_Å": {"Ru–O, parting": 2.93}, "bader_charge_of_the_gas's_atoms_at_its_end_e": -3.13, "barrier_eV": {"r²SCAN+rVV10": 1.77, "rev-vdW-DF2": 1.67, "optB88-vdW": 1.65, "spread": "0.12 eV (7%)"}, "top_eV": {"r²SCAN+rVV10": -6.99, "rev-vdW-DF2": -5.62, "optB88-vdW": -6.07, "spread": "1.37 eV (20%)"}, "reaction_energy_eV": {"r²SCAN+rVV10": -7.85, "rev-vdW-DF2": -6.43, "optB88-vdW": -6.95, "spread": "1.42 eV (18%)"}, "vibrations": "calculated", "notes_on_the_results": {"doubts": ["By r²SCAN+rVV10 at 250 °C its product mostly falls back, so its rate rests on the assumed further step, and would be higher if that is quicker.", "One of its bonds parts where no saddle was located, so its saddle is that of another stage.", "Bonds other than its own changed too, and the energies include that."]}}, "notes_on_the_results": {"doubts": ["The bound molecule has a bond far longer than in the gas (Ru–O, by 22%), so it's only loosely called whole."]}}, "Si₃N₄": {"cell": "1.16 nm², 105 atoms before the gas, 1×1 k-points and 540 eV", "doubts": ["Some of these results are doubtful; see the notes after them."], "whole_molecule": {"held_by": "2 bonds between its O and the face's Si and 2 bonds between its Ru and the face's N", "shortest_distances_Å": {"its O to the face's Si": 1.71, "its Ru to the face's N": 2.25}, "its_most_stretched_bond": "Ru–O, by 12%", "bader_charge_of_the_bound_molecule_e": -1.37, "binding_energy_eV": {"r²SCAN+rVV10": -1.02, "rev-vdW-DF2": -0.7, "optB88-vdW": -0.89, "HSE06-D3(BJ)": -0.78, "spread": "0.32 eV (31%)"}, "vibrations": "calculated", "desorption": {"log10_rate_constant_per_second": {"r²SCAN+rVV10": [6.9, 9.0, 10.4], "rev-vdW-DF2": [10.8, 12.2, 13.1], "optB88-vdW": [8.5, 10.3, 11.5], "HSE06-D3(BJ)": [9.8, 11.4, 12.4], "spread": [3.9, 3.2, 2.7]}}}, "fastest_reaction_by_r²SCAN+rVV10_at_250_C": {"equation": "RuO₄ → RuO₄*, with new covalent bonds", "doubts": ["Some of these results are doubtful; see the notes after them."], "sort": "a reaction in which the face's Si–N bond parts", "lengths_at_its_top_Å": {"Si–N, parting": 2.58, "O–N, forming": 2.94, "O–Si, forming": 3.66}, "bader_charge_of_the_gas's_atoms_at_its_end_e": -1.26, "barrier_eV": {"r²SCAN+rVV10": 1.43, "rev-vdW-DF2": 1.03, "optB88-vdW": 1.08, "HSE06-D3(BJ)": 1.33, "spread": "0.40 eV (28%)"}, "top_eV": {"r²SCAN+rVV10": 0.4, "rev-vdW-DF2": 0.33, "optB88-vdW": 0.19, "HSE06-D3(BJ)": 0.55, "spread": "0.36 eV (90%)"}, "reaction_energy_eV": {"r²SCAN+rVV10": -1.44, "rev-vdW-DF2": -0.91, "optB88-vdW": -1.12, "HSE06-D3(BJ)": -1.99, "spread": "1.08 eV (75%)"}, "vibrations": "calculated and estimated", "notes_on_the_results": {"doubts": ["Its top has no imaginary vibration among the atoms that were moved, so it's very flat, or needs more of the face to move.", "Its reaction energy is that of a lower form of the product, to which no way was calculated."]}}, "other_reactions": [{"equation": "N–H* + RuO₄ → N–RuO₃(OH)*", "doubts": ["Some of these results are doubtful; see the notes after them."], "r²SCAN+rVV10": {"top_eV": 0.21, "reaction_energy_eV": -0.33}, "notes_on_the_results": {"doubts": ["At 250 °C its product mostly falls back.", "The total spin changes on its way, and that crossing wasn't calculated.", "A path with a saddle 0.94 eV lower was passed over, for its poorer product or its other stages."]}}], "notes_on_the_results": {"doubts": ["In r²SCAN+rVV10 both the bound molecule and the face have gained spin, so an electron has probably moved between them, and the binding includes that.", "D3's coefficients for Ru switch near these structures, by a step of about 0.11 eV for each such atom, so HSE06-D3(BJ)'s values are less sure.", "The program warned of the electronic state or energy of the bound molecule (changed order)."]}}}, "inhibitor_on_the_clean_surfaces": {"TiN(100)": {"cell": "1.16 nm², 104 atoms before the gas, 3×3 k-points and 510 eV", "whole_molecule": {"held_by": "1 bond between its N and the face's Ti", "shortest_distances_Å": {"its N to the face's Ti": 2.59}, "bader_charge_of_the_bound_molecule_e": -0.09, "binding_energy_eV": {"r²SCAN+rVV10": -1.44, "rev-vdW-DF2": -1.21, "optB88-vdW": -1.41, "spread": "0.23 eV (16%)"}, "vibrations": "calculated", "desorption": {"log10_prefactor_per_second_at_250_C": 18.6, "log10_rate_constant_per_second": {"r²SCAN+rVV10": [2.5, 5.6, 7.7], "rev-vdW-DF2": [5.4, 7.9, 9.6], "optB88-vdW": [2.9, 6.0, 8.0], "spread": [2.9, 2.3, 1.9]}}}, "fastest_reaction_by_r²SCAN+rVV10_at_250_C": {"equation": "PhNMe₂ → C₈H₁₀N* + H*, by C–H scission, on the face's metal atoms", "doubts": ["Some of these results are doubtful; see the notes after them."], "sort": "scission of one of its C–H bonds on the face's metal atoms", "lengths_at_its_top_Å": {"C–H, parting": 1.64}, "bader_charge_of_the_gas's_atoms_at_its_end_e": -1.14, "barrier_eV": {"r²SCAN+rVV10": 1.63, "rev-vdW-DF2": 1.7, "optB88-vdW": 1.69, "spread": "0.07 eV (4%)"}, "top_eV": {"r²SCAN+rVV10": 0.19, "rev-vdW-DF2": 0.5, "optB88-vdW": 0.28, "spread": "0.31 eV (163%)"}, "reaction_energy_eV": {"r²SCAN+rVV10": -0.55, "rev-vdW-DF2": -0.12, "optB88-vdW": -0.41, "spread": "0.43 eV (78%)"}, "vibrations": "calculated", "log10_prefactor_per_second_at_250_C": 12.6, "notes_on_the_results": {"doubts": ["By r²SCAN+rVV10 at 250 °C its H could return within a second, so its rate holds only if that H is carried off.", "Its reaction energy is that of a lower form of the product, to which no way was calculated."]}}, "log10_rate_of_the_fastest_reaction_per_site_per_second": {"r²SCAN+rVV10": [-2.0, -1.7], "rev-vdW-DF2": [-6.1, -4.2], "optB88-vdW": [-5.5, -2.8, -2.4]}, "other_reactions": [{"equation": "PhNMe₂ → C₈H₁₀N* + H*, by C–H scission, with the H going to the face's N", "r²SCAN+rVV10": {"top_eV": 0.02, "reaction_energy_eV": -0.26}, "notes_on_the_results": {"doubts": ["At 250 °C its product mostly falls back."]}}]}, "Si₃N₄": {"cell": "1.16 nm², 105 atoms before the gas, 1×1 k-points and 510 eV", "whole_molecule": {"held_by": "no bond or hydrogen bond, going by distances", "shortest_distances_Å": {"its H to the face's H": 2.02}, "bader_charge_of_the_bound_molecule_e": -0.02, "binding_energy_eV": {"r²SCAN+rVV10": -0.8, "rev-vdW-DF2": -0.71, "optB88-vdW": -0.93, "HSE06-D3(BJ)": -0.9, "ωB97M-V": -0.9, "spread": "0.22 eV (28%)"}, "vibrations": "calculated", "desorption": {"log10_prefactor_per_second_at_250_C": 17.5, "log10_rate_constant_per_second": {"r²SCAN+rVV10": [9.3, 10.9, 11.9], "rev-vdW-DF2": [10.3, 11.7, 12.6], "optB88-vdW": [7.7, 9.6, 10.8], "HSE06-D3(BJ)": [8.1, 9.9, 11.1], "ωB97M-V": [8.1, 9.9, 11.1], "spread": [2.6, 2.1, 1.8]}}}, "reactions": "None was found, of the sorts that are searched."}}, "inhibitor_layers": {"TiN(100)": {"form": "a layer of C₈H₁₀N from PhNMe₂, held by C–Ti and N–Ti bonds (PhNMe₂ → C₈H₁₀N* + ½ H₂)", "doubts": ["Some of these results are doubtful; see the notes after them."], "molecules_in_the_cell": 4, "molecules_per_nm2": 2.2, "height_Å": 5.7, "bonds_to_the_face": {"N–Ti": {"for_each_molecule": 1.0, "mean_Å": 2.4}, "C–Ti": {"for_each_molecule": 1.0, "mean_Å": 2.22}}, "share_of_the_face_hidden_from_above": 0.9, "widest_opening_from_above_Å": 1.2, "widest_opening_with_one_missing_Å": 6.1, "energy_of_adding_the_first_eV": {"r²SCAN+rVV10": -0.61, "rev-vdW-DF2": -0.33, "optB88-vdW": -0.55, "spread": "0.28 eV (46%)"}, "loss_by_H₂": {"equation": "C₈H₁₀N* + H₂ → PhNMe₂ + H*", "top_eV": {"r²SCAN+rVV10": 0.6, "rev-vdW-DF2": 0.63, "optB88-vdW": 0.68, "spread": "0.08 eV (13%)"}, "reaction_energy_with_the_by_product_in_the_gas_eV": {"r²SCAN+rVV10": 1.27, "rev-vdW-DF2": 1.13, "optB88-vdW": 1.41, "spread": "0.28 eV (22%)"}, "vibrations": "calculated", "log10_rate_per_molecule_per_second": {"r²SCAN+rVV10": [-5.7, -3.0, -1.8], "rev-vdW-DF2": [-4.7, -3.1, -2.1], "optB88-vdW": [-7.4, -4.2, -2.5], "spread": [2.7, 1.2, 0.7]}}, "notes_on_the_results": {"doubts": ["The program warned of the cell with 1 molecule (density in vacuum).", "The program warned of the cell with 2 molecules (density in vacuum).", "The program warned of the cell with 3 molecules (density in vacuum).", "The program warned of the cell with 4 molecules (density in vacuum).", "The program warned of the cell with 5 molecules (density in vacuum).", "The program warned of the layer with a hole (density in vacuum)."]}}, "Si₃N₄": {"no_layer": "No layer was built, since by r²SCAN+rVV10 the whole molecule leaves within a second even at 100 °C, and no reaction that was found would leave a lasting product within an hour at 1 kPa and up to 400 °C."}}, "precursor_on_a_full_layer": {"TiN(100)": {"note": "These take the layer as given, though r²SCAN+rVV10 doesn't show it to stay at 150 or 250 °C.", "cell": "1.78 nm², with 236 atoms in the slab and its layer, 2×2 k-points and a cutoff of 540 eV", "not_searched": ["No further reaction was searched, since in the learned potential the precursor reacts freely with the face itself."], "whole_molecule": "No adsorbed state in which it stays whole is given.", "fastest_reaction_by_r²SCAN+rVV10_at_250_C": {"equation": "RuO₄ → RuO₃* + O*", "doubts": ["Some of these results are doubtful; see the notes after them."], "sort": "scission of its Ru–O bond", "lengths_at_its_top_Å": {"Ru–O, parting": 2.85}, "top_eV": {"r²SCAN+rVV10": -5.62, "rev-vdW-DF2": -4.3, "optB88-vdW": -4.79, "spread": "1.32 eV (23%)"}, "reaction_energy_eV": {"r²SCAN+rVV10": -5.97, "rev-vdW-DF2": -4.65, "optB88-vdW": -5.14, "spread": "1.32 eV (22%)"}, "vibrations": "from the clean face", "notes_on_the_results": {"doubts": ["Its saddle wasn't followed down to the reactants and the products."]}}, "log10_rate_of_the_fastest_reaction_per_site_per_second": {"r²SCAN+rVV10": [4.3, 4.3, 4.2], "rev-vdW-DF2": [4.3, 4.3, 4.2], "optB88-vdW": [4.3, 4.3, 4.2], "spread": [0.0, 0.0, 0.0]}, "notes_on_the_results": {"doubts": ["No sound bound state of the whole precursor was found."]}}}, "precursor_on_a_layer_with_one_molecule_missing": {"TiN(100)": {"note": "These take the layer as given, though r²SCAN+rVV10 doesn't show it to stay at 150 or 250 °C.", "cell": "1.78 nm², with 217 atoms in the slab and its layer, 2×2 k-points and a cutoff of 540 eV", "not_searched": ["No further reaction was searched, since in the learned potential the precursor reacts freely with the face itself."], "whole_molecule": "No adsorbed state in which it stays whole is given.", "fastest_reaction_by_r²SCAN+rVV10_at_250_C": {"equation": "RuO₄ → RuO₃* + O*", "doubts": ["Some of these results are doubtful; see the notes after them."], "sort": "scission of its Ru–O bond", "reaction_energy_eV": {"r²SCAN+rVV10": -9.21, "rev-vdW-DF2": -7.72, "optB88-vdW": -8.2, "spread": "1.49 eV (16%)"}, "vibrations": "from the clean face", "notes_on_the_results": {"doubts": ["A constrained structure stands in for its transition state, so its rate is rough.", "No top was located before its product, and none is given. A constrained structure beyond that product stands in for one in its rates, which would be about the same without it.", "Other bonds changed too, or an inhibitor was pushed up, and the energies include that."]}}, "log10_rate_of_the_fastest_reaction_per_site_per_second": {"r²SCAN+rVV10": [4.3, 4.3, 4.2], "rev-vdW-DF2": [4.3, 4.3, 4.2], "optB88-vdW": [4.3, 4.3, 4.2], "spread": [0.0, 0.0, 0.0]}, "other_reactions": [{"equation": "RuO₄ → its products* (Ru–O parted)", "doubts": ["Some of these results are doubtful; see the notes after them."], "r²SCAN+rVV10": {"reaction_energy_eV": -9.21}, "notes_on_the_results": {"doubts": ["No barrier was found.", "That nothing hinders its way from the gas is the learned potential's finding alone."]}}], "notes_on_the_results": {"doubts": ["No sound bound state of the whole precursor was found, but a pose reacted as DFT relaxed it."]}}}, "comparison": {"about": "These are calculated steps on ideal slabs, and no forecast of whether or where a film grows, even where the methods agree. A rule that we built on such steps called 22 of 50 published cases of selective deposition rightly (44%), where always saying “no selectivity” gets 25. What follows comes from the same states as the rates above. The precursor's uptake is how often an empty site gains it for at least a second. Where the bound molecule stays that long, every collision is assumed to count, less any that a calculated saddle before that state turns back. Otherwise it's the collisions times the chance of its likeliest reaction that leaves its central atom there. It has a range where a product can fall back or carry that atom off, or where the whole molecule, if it ignored its neighbours, would fill most sites but leaves within a second, as the further step that uses that state up takes a second or no time. Where r²SCAN+rVV10 has a by-product leave within that second, its calculated exit is the further step, and gives no range. By our own criterion the inhibitor stays where a lone molecule takes the layer's form within 100 s at 100 Pa, and then can't return to the gas within a second. A form that loses an H to a metal, or an acidic one to a bare metallic nitride's N or a metal's adsorbed O (whose hop to the metal is assumed), stays instead unless it's over 0.2 eV uphill in free energy, with that H adsorbed or gone as H₂ at 0.1 Pa, and always where we lack the H's energy. The layer is then taken to be complete, unless heat removes one of its molecules, or takes one over the top of a scission on a metal (other than a β hydrogen's), within a second, which may only thin it, and the precursor then has no rate. Nor has it where a form that wouldn't last crosses such a top, or loses one of two fragments other than H, sooner than it returns to the gas. Otherwise, where no form stays the surface is taken to be clean, though a few molecules may still break there, and where only another form does, whose layer wasn't calculated, the precursor has no rate. A layer is full by our own cut-off on what a further molecule gains, and a missing molecule's site is as it was before the inhibitor came. Further bonds, cross-links and reactions of a molecule's leftover ligands are left out, and only a few sorts of loss were searched. A form that has given off a by-product is assumed not to return, though on a hydroxylated oxide it might, by taking a neighbouring OH's proton.", "the_inhibitor's_fate": {"TiN(100)": {"note": "These leave out its decomposition, which has no calculated rate.", "r²SCAN+rVV10": ["reacts too slowly to stay", "reacts too slowly to stay", "stays unless it decomposes"], "rev-vdW-DF2": ["reacts too slowly to stay", "doesn't stay", "doesn't stay"], "optB88-vdW": ["reacts too slowly to stay", "reacts too slowly to stay", "reacts too slowly to stay"]}, "Si₃N₄": {"r²SCAN+rVV10": ["doesn't stay", "doesn't stay", "doesn't stay"], "rev-vdW-DF2": ["doesn't stay", "doesn't stay", "doesn't stay"], "optB88-vdW": ["doesn't stay", "doesn't stay", "doesn't stay"], "HSE06-D3(BJ)": ["doesn't stay", "doesn't stay", "doesn't stay"], "ωB97M-V": ["doesn't stay", "doesn't stay", "doesn't stay"]}}, "log10_of_the_precursor's_uptake_on_TiN(100)_over_that_on_Si₃N₄": {"without the inhibitor": {"r²SCAN+rVV10": ["7.5 to 10.4", "6.9 to 9.2", "6.4 to 8.4"], "rev-vdW-DF2": [9.5, 9.0, "7.8 to 10.1"], "optB88-vdW": [7.9, 7.3, "6.7 to 8.4"], "spread": [2.5, 2.1, 1.7]}}, "at_250_C": {"the inhibitor": "By r²SCAN+rVV10, on TiN(100) the inhibitor reacts too slowly to stay, and on Si₃N₄ it doesn't stay. On TiN(100) the inhibitor would react in about 10^2.0 s, so a longer dose or a slightly lower barrier would leave some of it.", "without the inhibitor": "By r²SCAN+rVV10, on TiN(100) the precursor binds by 8.8 eV and stays, and is assumed to be taken up at every collision, which is an upper limit, as any barrier on its way in is left out. On TiN(100) its bound state already has a bond far longer than in the gas, and so is partly reacted. On Si₃N₄ the precursor is taken up by reacting (RuO₄ → RuO₄*, with new covalent bonds), at about 10^-5 s⁻¹, or at about 10^-3 s⁻¹ if the product of another path (N–H* + RuO₄ → N–RuO₃(OH)*), which can fall back, is used up at once. Its calculated uptake is at least tenfold faster on TiN(100) by all 3 methods."}}, "run_times": {"about": "Measured hours of all the calculations that this pair draws on, most of which other records share. A card is a GPU.", "programs": ["dft", "dft", "PET-MAD-S 1.6.0", "simple-dftd3 1.7"], "r²SCAN+rVV10": {"core_hours": 1474.68}, "rev-vdW-DF2": {"core_hours": 109.9}, "optB88-vdW": {"core_hours": 128.97}, "HSE06-D3(BJ)": {"core_hours": 0.04, "card_hours": 0.09}, "ωB97M-V": {"card_hours": 0.03}, "searches, and other runs": {"core_hours": 299.47, "card_hours": 0.1}}}